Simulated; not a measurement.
{"title": "HF breaking the Si–O back bond of (*O)₂SiF₂, with H₂O as the proton's relay, on α-quartz SiO₂(0001) with 9.7 F per nm²", "sort": "cleavage of a back bond", "process": "chemical etching, by neutral molecules or atoms in a vacuum, with no ions, light or solvent", "equation": "(*O)₂SiF₂ + HF(g) + H₂O(g) → (*O)SiF₃ + *OH + H₂O(g)", "notation": "A star marks an atom that is bound to the rest of the solid, a dot a dangling bond, and (g) one molecule or atom in the gas.", "surface": "α-quartz SiO₂(0001) with 9.7 F per nm².", "molecules": ["HF, hydrogen fluoride", "H₂O, water"], "series": [{"series": "A molecule breaks one of a surface atom's bonds (the etchant: HF; the surface: α-quartz SiO₂(0001) with 9.7 F per nm²; the site: 1; the bond: to *O (a back bond); the atom's end groups: F₂; the atom's bonds to the solid: 2)", "what_changes": "the proton's relay", "here": "H₂O"}, {"series": "A molecule breaks one of a surface atom's bonds (the etchant: HF; the proton's relay: H₂O; the atom's end groups: F₂; the atom's bonds to the solid: 2; the kind of bond: one to the solid)", "what_changes": "the surface and its site", "here": "α-quartz SiO₂(0001) with 9.7 F per nm²; site 1; (*O)₂SiF₂; bond to *O (a back bond)"}, {"series": "A molecule breaks one of a surface atom's bonds (the etchant: HF; the proton's relay: H₂O; the surface: α-quartz SiO₂(0001) with 9.7 F per nm²; the site: 1; the atom's end groups at first: F₂; the kind of bond: one to the solid; the earlier steps' gas: HF)", "what_changes": "the number of earlier steps on that atom", "here": "0, (*O)₂SiF₂, bond to *O (a back bond)"}], "method": {"slab": "The slab was cut from the bulk crystal, with five planes of Si. Its lowest layers are held at the bulk's places, and their cut bonds are capped with OH. Its top was annealed with the learned potential PET-MAD-S 1.6, and r²SCAN+rVV10 then chose among several forms. For this record DFT relaxed all but the 56 held atoms of the slab's 133 (Si₃₅H₁₄O₇₀F₁₄), in a periodic cell of 12.88 by 12.88 Å at 120° (1.44 nm²) that is 25 Å high. The cell's sides and the held atoms' places were set beforehand, with our DFT code, another plane-wave PAW code.", "dft": "Plane-wave PAW DFT in VASP 6.6.1, with a cutoff of 500 eV, the Γ point alone, Gaussian smearing of 0.01 eV and a dipole correction. Each gas is one molecule in a box, at the same cutoff. The PAW datasets are VASP's F_GW_new, H_GW, O_GW_new and Si, whose projectors are applied in real space on slabs. Structures were converged on r²SCAN+rVV10's own forces, to 0.03 eV/Å unless a doubt says otherwise, by our optimiser, in which a learned potential only chooses the next point. Each energy is then a single point from a fresh start, with its total moment held at a whole number. Where a closed shell on a slab had orbitals that polarise easily, or a narrow gap, a start with opposed moments was tried too, and a triplet if that won, if the gap was narrow or, in r²SCAN+rVV10, if one atom had filled and empty levels close together. A molecule with a small gap was tried at other total moments. Other methods began from r²SCAN+rVV10's moments, and on a slab kept an open shell's total. The lowest state is given, and that search can miss a lower one. The values in HSE06-D3(BJ), rev-vdW-DF2 and RPBE are such single points on r²SCAN+rVV10's structures, and not those methods' own minima or saddles. RPBE has no dispersion term, so can put a state that dispersion binds, as it does a large adsorbed molecule, far too high. Short launches in RPBE start each run, seed its spins, and print the charges of r²SCAN+rVV10's orbitals, which they then hold still. Their energies and forces, of which VASP can warn, aren't used. HSE06's exact exchange is on VASP's coarser grid (PRECFOCK = Fast), which by an estimate puts about 1% of such cases off by 0.02 to 0.05 eV, or over 10% of a small value.", "search": "Paths were searched with the potential PET-MAD (PET-MAD-S 1.6, learned from r²SCAN without spin), with D3(BJ) added. From 2 choices of reacting atoms it relaxed 165 poses with the bonds half made, tried to climb from 16 of them to saddles, and drove the bonds from 16 other starts, and found 29 paths, repeats included. 8 of the lowest paths were then tried in DFT. The record gives one that runs downhill from the gas if there is one, and otherwise the lowest, preferring those without side reactions. Each saddle has a negative curvature in DFT, and was followed down on both sides. A lower path, or another reaction altogether, may exist. Any barrier between the gas and the path's start wasn't searched for in DFT. Beside those counts, a second search from 30 new starts, with another learned potential, offered DFT two further paths. The path that is given came from it. The lowest product was also sought by a second search, from new starts. Adsorbed forms were then sought again, by 234 relaxations on PET-MAD, this time also keeping those in which a proton passes to a base. DFT relaxed none of the new forms.", "clusters": "A value “on a cluster” is the slab's in HSE06-D3(BJ), plus the named method's less HSE06-D3(BJ)'s on H7F3O3Si2, which is cut from each structure around the reacting atoms, with H on its 4 cut bonds. A gas is its own cluster. Those runs are PySCF's, all-electron and scalar-relativistic (X2C), with density fitting and no counterpoise correction. The functionals are in x2c-TZVPPall with added diffuse functions, and the VV10 and rVV10 terms are evaluated on densities that were converged without them. CCSD(T) is on restricted Hartree–Fock orbitals in x2c-TZVPPall, with a frozen core, and without the empty natural orbitals that MP2 and HSE06 hardly fill. MP2 adds those orbitals and the step to x2c-QZVPPall with diffuse functions, without extrapolating. Whatever the cluster leaves out, such as most of a molecule's binding by dispersion, stays the hybrid's. As a test of the cut, the change from r²SCAN+rVV10 to HSE06-D3(BJ) in the barrier differs by 0.08 eV between cluster and slab, or 11% of that value. In six steps of deposition, ωB97M-V's values on a cluster lay a mean 0.07 eV (6%) from its values on the whole slab in our DFT code, mostly binding more, and 0.19 eV (25%) for one adsorption.", "zero_point_terms": "They are harmonic, from the vibrations of 11 atoms at and around the reacting bonds, with all the others held. DFT's are from central differences of 0.03 Å, which soften the turning of an X–H, so that a free H₂'s or HF's reads up to about 200i cm⁻¹. "}, "known_errors": ["Where 17 saddles from the same search were set against experiments, mostly for small molecules on silicon and metals, r²SCAN+rVV10's energy from the gas was off by 0.38 eV on average (70% of their mean size), and too low in 16. Against seven measured activation energies of eliminations from silanes, halodisilanes and germanes in the gas, r²SCAN+rVV10 with zero-point terms was off by 0.18 eV on average (8%), and missed our mark on the changes between like reactions (0.28 eV off, or about 100% of their mean size). On those molecules ωB97M-V (7%) and CCSD(T) (5%) met our marks. The highest step of one atom's removal didn't predict the measured activation energies of eight whole etches of Si and SiO₂, and missed our mark. Three of those, all by halogens or their atoms, had a stage for which no path to a stable product was found, and the other five were off by 0.8 eV on average (about 80%). These checks, and any counts of repeated searches, are from calculations in our DFT code, another code. The quickest 26 of 28 steps that were searched afresh in both codes had the same sort of outcome, though in one a search found only a part of the path. Their r²SCAN+rVV10 barriers and other energies differed by a mean 0.018 eV (under 2%), and by at most 0.05 eV but for two reaction energies (0.13 and 0.28 eV), whose searches probably found different products. The other 2 weren't compared.", "In a random 44 steps with a whole barrier, a harder search from another seed moved that by a mean 0.04 eV (3%), and lowered no highest saddle by over 0.05 eV, but in two it found only a barrier 0.3 or 0.5 eV (5 or 48%) higher. Of eight with a partial or stray path, it lowered one by 1.05 eV (75% of those barriers' mean). Of 11 with no barrier, it gave a saddle in one. ", "Energies are electronic ones, extrapolated to no smearing, with no zero-point, thermal or entropy terms and no spin–orbit coupling. They hold for this slab and coverage, and the slab's size wasn't varied for this case.", "A lower adsorbed form may still lie nearby. "], "doubts": ["Some of these results are doubtful; see the notes after them."], "reacting_bonds": {"mechanism_searched": "The reacting Si atom gains F, and the O atom from which it parts gains H. The proton goes by way of H₂O, which takes it and gives up one of its own.", "site_and_mechanism": "by a relay", "bonds_to_form": ["Si85–F134", "O136–H135", "O78–H137"], "bonds_to_break": ["F134–H135", "O136–H137", "Si85–O78"]}, "outcome": "One saddle was found on the path. The step's largest rise is from the path's start to the products apart.", "values": [{"quantity": "barrier", "definition": "The energy of the saddle less that of the path's start.", "eV": {"r²SCAN+rVV10": 0.71, "CCSD(T) on a cluster": 0.94, "HSE06-D3(BJ)": 0.87, "rev-vdW-DF2": 0.77, "RPBE": 1.23, "ωB97M-V on a cluster": 0.88}, "agreement": "The slab's 3 methods with dispersion span 0.16 eV, or 23% of r²SCAN+rVV10's value.", "zero_point_term_to_add_eV": {"r²SCAN+rVV10": 0.0}}, {"quantity": "saddle's energy from the gas", "definition": "The energy of the saddle less that of the reactants apart. It's negative where the saddle lies below the gas's level.", "eV": {"r²SCAN+rVV10": -0.16, "CCSD(T) on a cluster": 0.29, "HSE06-D3(BJ)": 0.16, "rev-vdW-DF2": 0.04, "RPBE": 0.99, "ωB97M-V on a cluster": 0.15}, "agreement": "The slab's 3 methods with dispersion disagree on the sign, and span 0.32 eV, or 200% of r²SCAN+rVV10's value. RPBE, without dispersion, has the opposite sign to r²SCAN+rVV10. CCSD(T) on a cluster has the opposite sign to r²SCAN+rVV10. ωB97M-V on a cluster has the opposite sign to r²SCAN+rVV10.", "zero_point_term_to_add_eV": {"r²SCAN+rVV10": 0.17}}, {"quantity": "reverse barrier", "definition": "The energy of the saddle less that of the path's end.", "eV": {"r²SCAN+rVV10": 0.56, "CCSD(T) on a cluster": 0.72, "HSE06-D3(BJ)": 0.63, "rev-vdW-DF2": 0.55, "RPBE": 0.86, "ωB97M-V on a cluster": 0.66}, "agreement": "The slab's 3 methods with dispersion span 0.08 eV, or 14% of r²SCAN+rVV10's value.", "zero_point_term_to_add_eV": {"r²SCAN+rVV10": -0.02}}, {"quantity": "largest rise", "definition": "Each method's own largest rise from one state to a later one, between the reactants and the products, among the states that it calculated. In r²SCAN+rVV10 it's from the path's start to the products apart. In r²SCAN+rVV10 its surface after the step lies 0.38 eV above the lowest product found, so a better way to the gas may need up to that much less.", "eV": {"r²SCAN+rVV10": 0.81, "CCSD(T) on a cluster": 0.94, "HSE06-D3(BJ)": 0.87, "rev-vdW-DF2": 0.8, "RPBE": 1.23, "ωB97M-V on a cluster": 0.88}, "agreement": "The slab's 3 methods with dispersion span 0.07 eV, or 9% of r²SCAN+rVV10's value.", "zero_point_term_to_add_eV": {"r²SCAN+rVV10": -0.09}}, {"quantity": "adsorption energy", "definition": "The energy of the path's start less that of the reactants apart. It's negative where the gas binds, before it reacts. Only places near the reacting sites were searched.", "eV": {"r²SCAN+rVV10": -0.87, "CCSD(T) on a cluster": -0.66, "HSE06-D3(BJ)": -0.72, "rev-vdW-DF2": -0.73, "RPBE": -0.24, "ωB97M-V on a cluster": -0.73}, "agreement": "The slab's 3 methods with dispersion agree on the sign, and span 0.15 eV, or 17% of r²SCAN+rVV10's value. RPBE, without dispersion, has the same sign as r²SCAN+rVV10.", "zero_point_term_to_add_eV": {"r²SCAN+rVV10": 0.17}}, {"quantity": "reaction energy", "definition": "The energy of the products apart less that of the reactants apart. It's negative where the step releases energy. The surface after was relaxed from this path's end, and may not be in its lowest form.", "eV": {"r²SCAN+rVV10": -0.06, "CCSD(T) on a cluster": 0.1, "HSE06-D3(BJ)": 0.1, "rev-vdW-DF2": 0.06, "RPBE": 0.32, "ωB97M-V on a cluster": 0.05}, "agreement": "The slab's 3 methods with dispersion disagree on the sign, and span 0.16 eV. RPBE, without dispersion, has the opposite sign to r²SCAN+rVV10. CCSD(T) on a cluster has the opposite sign to r²SCAN+rVV10. ωB97M-V on a cluster has the opposite sign to r²SCAN+rVV10.", "zero_point_term_to_add_eV": {"r²SCAN+rVV10": 0.08}}, {"quantity": "reaction energy to the lowest product found", "definition": "The same equation's energy, to the lowest product of a separate search over sites and conformers, which a learned potential proposed and DFT relaxed. No path to that product was calculated. This case's series take this value. Its route or site: by a relay. In it O77 is bonded to H137 and Si70; Si85 is bonded to F133, F134, F120 and O78; F134 is bonded to Si85; H137 is bonded to O77.", "eV": {"r²SCAN+rVV10": -0.44, "HSE06-D3(BJ)": -0.28, "rev-vdW-DF2": -0.32, "RPBE": -0.09}, "agreement": "The slab's 3 methods with dispersion agree on the sign, and span 0.16 eV, or 36% of r²SCAN+rVV10's value. RPBE, without dispersion, has the same sign as r²SCAN+rVV10."}, {"quantity": "reaction energy before anything leaves", "definition": "The energy of the path's end less that of the reactants apart.", "eV": {"r²SCAN+rVV10": -0.72, "CCSD(T) on a cluster": -0.43, "HSE06-D3(BJ)": -0.48, "rev-vdW-DF2": -0.51, "RPBE": 0.12, "ωB97M-V on a cluster": -0.51}, "agreement": "The slab's 3 methods with dispersion agree on the sign, and span 0.24 eV, or 33% of r²SCAN+rVV10's value. RPBE, without dispersion, has the opposite sign to r²SCAN+rVV10.", "zero_point_term_to_add_eV": {"r²SCAN+rVV10": 0.19}}, {"quantity": "desorption energy of what leaves", "definition": "The energy of the products apart less that of the path's end. It includes the surface's relaxation afterwards, and no barrier to it was searched for. In r²SCAN+rVV10 its surface after the step lies 0.38 eV above the lowest product found, so a better way to the gas may need up to that much less.", "eV": {"r²SCAN+rVV10": 0.67, "CCSD(T) on a cluster": 0.53, "HSE06-D3(BJ)": 0.57, "rev-vdW-DF2": 0.57, "RPBE": 0.2, "ωB97M-V on a cluster": 0.56}, "agreement": "The slab's 3 methods with dispersion agree on the sign, and span 0.10 eV, or 15% of r²SCAN+rVV10's value. RPBE, without dispersion, has the same sign as r²SCAN+rVV10.", "zero_point_term_to_add_eV": {"r²SCAN+rVV10": -0.11}}], "rate_constants": {"about": "log₁₀ of rates in s⁻¹ over one saddle at one site, by harmonic transition-state theory. Each takes its method's energies, and r²SCAN+rVV10's quantum vibrations of the atoms that the zero-point terms cover, with those under 50 cm⁻¹ raised to that. The spread is that of the methods with dispersion. It isn't the whole error, since tunnelling, other paths, anharmonic motion and the other atoms' entropy are left out. None is given where a barrier is too low for the theory, or from a molecule that the method binds by under 3kT. They haven't been checked against measurements, and aren't rates of growth or etching.", "tables": [{"of": "From the path's start over the saddle. The molecule can desorb instead, so this doesn't rank gases by how readily they react. The products lie above this saddle, so the whole step can be far slower.", "rates": [{"celsius": 25, "log10_per_second": {"r²SCAN+rVV10": -1.1, "CCSD(T) on a cluster": -5.1, "HSE06-D3(BJ)": -3.9, "rev-vdW-DF2": -2.1, "RPBE": null, "ωB97M-V on a cluster": -4.0}, "spread_in_decades": 4.0}, {"celsius": 250, "log10_per_second": {"r²SCAN+rVV10": 3.7, "CCSD(T) on a cluster": 1.5, "HSE06-D3(BJ)": 2.2, "rev-vdW-DF2": 3.2, "RPBE": null, "ωB97M-V on a cluster": 2.1}, "spread_in_decades": 2.2}, {"celsius": 600, "log10_per_second": {"r²SCAN+rVV10": 6.3, "CCSD(T) on a cluster": 4.9, "HSE06-D3(BJ)": 5.3, "rev-vdW-DF2": 5.9, "RPBE": null, "ωB97M-V on a cluster": 5.3}, "spread_in_decades": 1.4}]}, {"of": "Backwards from the path's end over the saddle. The molecule can desorb instead, so this doesn't rank gases by how readily they react.", "rates": [{"celsius": 25, "log10_per_second": {"r²SCAN+rVV10": 2.4, "CCSD(T) on a cluster": -0.2, "HSE06-D3(BJ)": 1.3, "rev-vdW-DF2": 2.7, "RPBE": -2.6, "ωB97M-V on a cluster": 0.9}, "spread_in_decades": 2.9}, {"celsius": 250, "log10_per_second": {"r²SCAN+rVV10": 6.2, "CCSD(T) on a cluster": 4.7, "HSE06-D3(BJ)": 5.5, "rev-vdW-DF2": 6.3, "RPBE": null, "ωB97M-V on a cluster": 5.3}, "spread_in_decades": 1.6}, {"celsius": 600, "log10_per_second": {"r²SCAN+rVV10": 8.1, "CCSD(T) on a cluster": 7.2, "HSE06-D3(BJ)": 7.7, "rev-vdW-DF2": 8.2, "RPBE": null, "ωB97M-V on a cluster": 7.6}, "spread_in_decades": 1.0}]}]}, "notes": ["The first search's path had its top at -0.16 eV from the reactants apart in r²SCAN+rVV10, and a saddle at which none of the step's bonds was clearly changing. So the search was repeated from another seed. That gave a path whose saddles and end reach -0.16 eV, and whose reaction energy, with any further reactions, is -0.12 eV. It was less sound or not clearly better, so this record gives the first. The first's reaction energy is -0.06 eV."], "states": {"about": "All of these are r²SCAN+rVV10's, unless a key names another method. An atom's number is its place in the cell, and a bonded neighbour is any atom within about 1.3 times the sum of the covalent radii, which at a saddle can be a mere contact. Energies count from the surface before the step, with any arriving gas far away. An imaginary wavenumber is from DFT's curvature along a direction that the optimiser's model gave, so its size is roughly a lower limit. Stiff vibrations are the harmonic ones above 1300 cm⁻¹, of the atoms around the reacting bonds alone. A slab's gap and edges are those of the whole thin slab at its k-points, surface states and underside included, so they aren't the material's own. Where a molecule has no bound empty level, its LUMO is a state of its box. The dipole is the whole cell's, and is positive where its positive end is on top. Bader's charges are from VASP's smooth valence density, in basins that critic2 found, and in tests lay up to 0.23 e from those of our DFT code (about 6% of Si's, and 10% of H's). ", "in_order": [{"state": "the surface before the step", "is": "a minimum", "lengths_Å": {"Si85–O78": 1.6}, "bonded_neighbours_Å": {"O78": "Si85 1.60, Si66 1.61", "Si85": "F120 1.56, F133 1.57, O78 1.60, O77 1.61"}, "bader_charges_e": {"O78": -1.62, "Si85": 3.27}, "gap_eV": {"r²SCAN+rVV10": 6.57, "HSE06-D3(BJ)": 7.75}, "band_edges_from_the_vacuum_eV": {"r²SCAN+rVV10": {"highest_filled": -9.36, "lowest_empty": -2.79}, "HSE06-D3(BJ)": {"highest_filled": -10.33, "lowest_empty": -2.58}}, "dipole_e_Å": -0.83, "angles_deg": {"Si85–O78–Si66": 142}}, {"state": "the first arriving gas", "is": "a molecule of HF", "lengths_Å": {"F134–H135": 0.92}, "stiff_vibrations_per_cm": [4055], "bonded_neighbours_Å": {"F134": "H135 0.92", "H135": "F134 0.92"}, "bader_charges_e": {"F134": -0.77, "H135": 0.77}, "homo_lumo_gap_eV": {"r²SCAN+rVV10": 9.72, "HSE06-D3(BJ)": 10.73}}, {"state": "the second arriving gas", "is": "a molecule of H₂O", "lengths_Å": {"O136–H137": 0.96}, "stiff_vibrations_per_cm": [1629, 3778, 3882], "bonded_neighbours_Å": {"O136": "H137 0.96, H138 0.96", "H137": "O136 0.96"}, "bader_charges_e": {"O136": -1.25, "H137": 0.62}, "homo_lumo_gap_eV": {"r²SCAN+rVV10": 7.19, "HSE06-D3(BJ)": 7.95}}, {"state": "the path's start", "is": "a minimum", "energy_eV": -0.87, "lengths_Å": {"Si85–F134": 2.65, "O136–H135": 1.55, "O78–H137": 3.91, "F134–H135": 0.97, "O136–H137": 0.97, "Si85–O78": 1.6}, "stiff_vibrations_per_cm": [1630, 3107, 3736, 3819], "bonded_neighbours_Å": {"O78": "Si85 1.60, Si66 1.61", "Si85": "F133 1.57, F120 1.57, O78 1.60, O77 1.63", "F134": "H135 0.97", "H135": "F134 0.97", "O136": "H138 0.97, H137 0.97", "H137": "O136 0.97"}, "bader_charges_e": {"O78": -1.62, "Si85": 3.28, "F134": -0.82, "H135": 0.78, "O136": -1.3, "H137": 0.68, "sum over the atoms from the gas": 0.01}, "gap_eV": {"r²SCAN+rVV10": 6.28, "HSE06-D3(BJ)": 7.55}, "dipole_e_Å": -0.83}, {"state": "the saddle", "is": "a saddle", "energy_eV": -0.16, "lengths_Å": {"Si85–F134": 1.66, "O136–H135": 0.97, "O78–H137": 1.09, "F134–H135": 1.95, "O136–H137": 1.37, "Si85–O78": 1.82}, "angles_deg": {"H135–F134–Si85": 110, "O78–Si85–F134": 83, "F134–H135–O136": 120, "H137–O136–H135": 98, "O136–H137–O78": 171, "Si85–O78–H137": 101}, "stiff_vibrations_per_cm": [1566, 1597, 1806, 3652, 3782], "bonded_neighbours_Å": {"O78": "H137 1.09, Si66 1.66, Si85 1.82", "Si85": "F120 1.59, F133 1.62, F134 1.66, O77 1.69, O78 1.82", "F134": "Si85 1.66", "H135": "O136 0.97", "O136": "H138 0.97, H135 0.97", "H137": "O78 1.09"}, "bader_charges_e": {"O78": -1.55, "Si85": 3.29, "F134": -0.84, "H135": 0.69, "O136": -1.28, "H137": 0.68}, "gap_eV": {"r²SCAN+rVV10": 6.48, "HSE06-D3(BJ)": 7.66}, "dipole_e_Å": -0.46}, {"state": "the path's end", "is": "a minimum", "energy_eV": -0.72, "lengths_Å": {"Si85–F134": 1.57, "O136–H135": 0.97, "O78–H137": 1.0, "F134–H135": 3.09, "O136–H137": 1.62, "Si85–O78": 2.73}, "stiff_vibrations_per_cm": [1602, 3120, 3739, 3847], "bonded_neighbours_Å": {"O78": "H137 1.00, Si66 1.60", "Si85": "F120 1.57, F133 1.57, F134 1.57, O77 1.61", "F134": "Si85 1.57", "H135": "O136 0.97", "O136": "H138 0.96, H135 0.97", "H137": "O78 1.00"}, "bader_charges_e": {"O78": -1.51, "Si85": 3.28, "F134": -0.84, "H135": 0.68, "O136": -1.27, "H137": 0.7}, "gap_eV": {"r²SCAN+rVV10": 6.29, "HSE06-D3(BJ)": 7.46}, "dipole_e_Å": -0.4}, {"state": "the surface after the step", "is": "a minimum", "lengths_Å": {"Si85–F134": 1.57, "O78–H137": 0.96, "Si85–O78": 2.77}, "stiff_vibrations_per_cm": [3826], "bonded_neighbours_Å": {"O78": "H137 0.96, Si66 1.62", "Si85": "F120 1.56, F133 1.57, F134 1.57, O77 1.62", "F134": "Si85 1.57", "H137": "O78 0.96"}, "bader_charges_e": {"O78": -1.48, "Si85": 3.28, "F134": -0.84, "H137": 0.7}, "gap_eV": {"r²SCAN+rVV10": 6.54, "HSE06-D3(BJ)": 7.72}, "band_edges_from_the_vacuum_eV": {"r²SCAN+rVV10": {"highest_filled": -9.24, "lowest_empty": -2.69}, "HSE06-D3(BJ)": {"highest_filled": -10.19, "lowest_empty": -2.47}}, "dipole_e_Å": -0.74}, {"state": "the leaving gas", "is": "a molecule of H₂O", "lengths_Å": {"O136–H135": 0.96}, "stiff_vibrations_per_cm": [1637, 3781, 3884], "bonded_neighbours_Å": {"H135": "O136 0.96", "O136": "H138 0.96, H135 0.96"}, "bader_charges_e": {"H135": 0.6, "O136": -1.23}, "homo_lumo_gap_eV": {"r²SCAN+rVV10": 7.2, "HSE06-D3(BJ)": 7.96}}]}, "structures": {"about": "Positions in Å of the reacting groups and the atoms that hold them, with the vacuum along +z. The minima and saddles are r²SCAN+rVV10's. The slab is periodic in its plane, so two bonded atoms may be printed a cell apart.", "the path's start": "Si66 -2.35 12.09 12.49; O77 -5.03 10.08 13.07; O78 -2.74 11.10 13.68; Si85 -3.94 10.22 14.27; F120 -4.71 10.91 15.46; F133 -3.49 8.76 14.65; F134 -2.25 10.43 16.30; H135 -2.48 11.26 16.73; O136 -2.93 12.66 17.23; H137 -2.33 13.33 16.87; H138 -3.77 12.82 16.79", "the saddle": "Si66 -2.37 12.10 12.53; O77 -4.84 10.05 13.02; O78 -2.82 11.16 13.82; Si85 -3.86 9.77 14.37; F120 -4.81 10.40 15.49; F133 -3.96 8.16 14.18; F134 -2.59 9.49 15.40; H135 -2.21 11.09 16.47; O136 -2.22 11.97 16.05; H137 -2.50 11.58 14.77; H138 -2.98 12.45 16.41", "the path's end": "Si66 -2.31 12.09 12.52; O77 -5.19 9.86 13.42; O78 -2.64 11.02 13.66; Si85 -4.65 9.69 14.93; F120 -4.50 11.06 15.66; F133 -5.68 8.90 15.82; F134 -3.32 8.85 15.02; H135 -1.14 10.61 16.32; O136 -1.73 11.34 16.10; H137 -2.27 11.17 14.58; H138 -2.45 11.34 16.73"}, "notes_on_the_results": {"doubts": ["Its highest filled level lies at its back.", "One of the potential's lowest adsorbed complexes reacted as DFT relaxed it, by this step or another, so there may be a way with no barrier.", "At the saddle none of the step's own bonds is clearly forming or breaking: each is either well beyond a bond's length or little changed by the unstable mode, in which F134 moves most. So it's either a very loose saddle or that of another motion on the way, such as a group's turning. Values that rest on it are this path's, and a better path may lie lower.", "DFT gives the surface after the step an imaginary vibration, of 214i cm⁻¹, so it may be no true minimum."]}, "run_times": ["search for the lowest product with the learned potential PET-MAD and D3(BJ), 2 runs (135 to 138 atoms): 502 to 536 s each on 16 vCPUs (AMD EPYC).", "search for the step's paths with the learned potential PET-MAD and D3(BJ), 2 runs (138 atoms): 3,294 to 9,520 s each on 16 vCPUs (AMD EPYC, Intel Xeon).", "starts for a second search with the learned potential PET-MAD and D3(BJ), 2 runs (138 atoms): 341 to 462 s each on 8 vCPUs (AMD EPYC).", "searches for saddles and their ends with a learned potential, and not DFT, 2 runs (138 atoms): 103 to 119 s each on one shared H100.", "single points on a second search's paths with the learned potential PET-MAD and D3(BJ), 2 runs (138 atoms): 157 to 204 s each on 4 vCPUs (AMD EPYC).", "first guesses at the step's saddles with the learned potential PET-MAD and D3(BJ) (135 atoms): 544 s on 16 vCPUs (AMD EPYC).", "relaxations with a learned potential, and not DFT (135 atoms): 24 s on one shared H100.", "checks of the proposed structures with the learned potential PET-MAD and D3(BJ) (135 atoms): 19 s on 8 vCPUs (AMD EPYC).", "search for adsorbed complexes with the learned potential PET-MAD and D3(BJ), 2 runs (138 atoms): 798 to 834 s each on 16 vCPUs (AMD EPYC).", "single points of a molecule or a capped cluster in HSE06-D3(BJ), ωB97M-V, r²SCAN+rVV10, in a triple-zeta basis, in PySCF, 8 runs (2 to 15 atoms): 8 to 95 s each on 8 vCPUs (AMD EPYC, Intel Xeon).", "CCSD(T) of a molecule or a capped cluster in a triple-zeta basis, with MP2 in a quadruple-zeta one, in PySCF, 4 runs (2 to 10 atoms): 6 to 114 s each on 8 vCPUs (AMD EPYC, Intel Xeon).", "CCSD(T) of a molecule or a capped cluster in a triple-zeta basis, with MP2 in a quadruple-zeta one, in PySCF, 4 runs (12 to 15 atoms): 157 to 444 s each on 16 vCPUs (AMD EPYC, Intel Xeon)."]}